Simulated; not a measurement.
{"formula": "K2AgCaBr5", "space_group": "Cmc2_1", "property": "electric field gradients and quadrupole couplings", "method": {"name": "r²SCAN+rVV10", "program": "dft", "known_error": "In our tests on 74 crystals, 83 quadrupole couplings of various elements lay typically 10% from the measured ones, and within 25% four times in five, though small ones can be far off."}, "notes": ["The gradients are for atoms at rest. Vzz is the tensor's principal value of largest size. A coupling is the size of eQVzz/h, for the isotope's tabulated quadrupole moment Q (Stone, IAEA, INDC(NDS)-0833, 2021). A site's number counts its element's sites in the structure's order.", "The remaining notes are on the crystal's structure and ground state.", "r²SCAN+rVV10 puts Cu's and Ag's filled d levels too high, so such a compound's gap is typically 1 to 2 eV too narrow, and can close."], "caution": "Some of these results are doubtful; see the notes after them.", "values": {"sites": {"K1": {"Vzz_1e21_V_per_m2": -1.28, "asymmetry": 0.68, "isotope": "39K", "quadrupole_coupling_size_MHz": 1.86, "highest_NQR_line_MHz": 0.999}, "K2": {"Vzz_1e21_V_per_m2": 0.81, "asymmetry": 0.65, "isotope": "39K", "quadrupole_coupling_size_MHz": 1.18, "highest_NQR_line_MHz": 0.628}, "Ag": {"Vzz_1e21_V_per_m2": 10.4, "asymmetry": 0.53}, "Ca": {"Vzz_1e21_V_per_m2": 0.93, "asymmetry": 0.57, "isotope": "43Ca", "quadrupole_coupling_size_MHz": 0.913, "highest_NQR_line_MHz": 0.189}, "Br1": {"Vzz_1e21_V_per_m2": 7.79, "asymmetry": 0.84, "Vzz_axis": "along a", "isotope": "79Br", "quadrupole_coupling_size_MHz": 58.2, "highest_NQR_line_MHz": 32.3}, "Br2": {"Vzz_1e21_V_per_m2": -7.41, "asymmetry": 0.55, "Vzz_axis": "at 83° to its shortest bond (to Ca)", "isotope": "79Br", "quadrupole_coupling_size_MHz": 55.3, "highest_NQR_line_MHz": 29.0}, "Br3": {"Vzz_1e21_V_per_m2": -4.85, "asymmetry": 0.82, "Vzz_axis": "at 89° to its shortest bond (to Ca)", "isotope": "79Br", "quadrupole_coupling_size_MHz": 36.2, "highest_NQR_line_MHz": 20.0}, "Br4": {"Vzz_1e21_V_per_m2": 6.87, "asymmetry": 0.61, "Vzz_axis": "along b (along its bonds to Ag and Ca)", "isotope": "79Br", "quadrupole_coupling_size_MHz": 51.3, "highest_NQR_line_MHz": 27.2}, "Br5": {"Vzz_1e21_V_per_m2": 14.4, "asymmetry": 0.15, "Vzz_axis": "towards a neighbouring Ag", "isotope": "79Br", "quadrupole_coupling_size_MHz": 107, "highest_NQR_line_MHz": 53.8}}}, "structure": {"cell": {"a": 4.329, "b": 18.586, "c": 13.65}, "sites": [["K", "4a", 0, 0.1088, 0], ["K", "4a", 0, 0.1293, 0.375], ["Ag", "4a", 0, 0.4762, 0.2333], ["Ca", "4a", 0, 0.2068, 0.6727], ["Br", "4a", 0, 0.055, 0.6303], ["Br", "4a", 0, 0.2851, 0.0289], ["Br", "4a", 0, 0.3059, 0.3154], ["Br", "4a", 0, 0.3609, 0.6844], ["Br", "4a", 0, 0.4953, 0.9184]], "relaxed_in": "r²SCAN+rVV10", "starting_structure": "a calculated one from the Alexandria database"}, "ground_state": {"method": "r²SCAN+rVV10", "program": "dft", "energy_above_hull_meV_per_atom": 7, "magnetic_order": "none"}, "notes_on_the_results": {"notes": ["By Löwdin's projections, Br1's p orbital along the axis of Vzz holds 1.81 electrons, and the two across it 1.86 each on average; Br2's p orbital along the axis of Vzz holds 1.91 electrons, and the two across it 1.85 each on average; Br5's p orbital along the axis of Vzz holds 1.82 electrons, and the two across it 1.94 each on average. These counts move charge from anions to cations, so they compare only between sites with like neighbours, and to about 0.03 electron. In our tests an imbalance of under 0.2 electron followed the gradient poorly.", "Where the asymmetry is near 1, Vzz's sign and axis say little.", "The remaining notes are on the crystal's structure and ground state.", "The crystal's relaxation moved far from the starting structure."]}, "run_times": {"this_property": ["r²SCAN+rVV10 single point with electric field gradients (18 atoms, 80 k-points): 19 s on 16 vCPUs (Intel Xeon).", "r²SCAN+rVV10 single point (18 atoms, 80 k-points): 24 s on 16 vCPUs (Intel Xeon).", "Together these used 11 vCPU-minutes."]}}